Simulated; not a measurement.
{"title": "HF replacing OH on (*Si)₂(*SiH)Si(OH), on Si(100)-(2×1), with one OH and one H on each dimer, and every OH on the same side of the row", "sort": "exchange of an end group", "process": "chemical etching, by neutral molecules or atoms in a vacuum, with no ions, light or solvent", "equation": "(*Si)₂(*SiH)Si(OH) + HF(g) → (*Si)₂(*SiH)SiF + H₂O(g)", "notation": "A star marks an atom that is bound to the rest of the solid, a dot a dangling bond, and (g) one molecule or atom in the gas.", "surface": "Si(100)-(2×1), with one OH and one H on each dimer, and every OH on the same side of the row.", "molecules": ["HF, hydrogen fluoride"], "series": [{"series": "A molecule breaks one of a surface atom's bonds (the proton's relay: none; the surface: Si(100)-(2×1), with one OH and one H on each dimer, and every OH on the same side of the row; the site: 1; the bond: to OH; the atom's end groups: (OH); the atom's bonds to the solid: 3)", "what_changes": "the etchant", "here": "HF"}, {"series": "A molecule breaks one of a surface atom's bonds (the etchant: HF; the surface: Si(100)-(2×1), with one OH and one H on each dimer, and every OH on the same side of the row; the site: 1; the bond: to OH; the atom's end groups: (OH); the atom's bonds to the solid: 3)", "what_changes": "the proton's relay", "here": "none"}, {"series": "A molecule breaks one of a surface atom's bonds (the etchant: HF; the proton's relay: none; the atom's end groups: (OH); the atom's bonds to the solid: 3; the kind of bond: an end group's)", "what_changes": "the surface and its site", "here": "Si(100)-(2×1), with one OH and one H on each dimer, and every OH on the same side of the row; site 1; (*Si)₂(*SiH)Si(OH); bond to OH"}], "method": {"slab": "The slab was cut from the bulk crystal, with 7 atomic layers and an H-capped back. The lowest 2 layers and their H are held. The best arrangements from annealing with the learned potential PET-MAD-S were at most 0.01 eV lower in DFT. For this record DFT relaxed all but the 32 held atoms of the slab's 84 (Si₅₆H₂₄O₄), in a periodic cell of 10.87 by 10.87 Å at 90° (1.18 nm²) that is 25 Å high.", "dft": "Plane-wave PAW DFT, with a cutoff of 570 eV (around which the plane waves fade out), a 2×2 mesh of k-points shifted from Γ by 0.5 and 0.5 of a step, Gaussian smearing of 0.01 eV and a dipole correction. Each gas is one molecule in a box, at the same cutoff. Structures were converged on r²SCAN+rVV10's own forces, to 0.03 eV/Å unless a doubt says otherwise, by our optimiser, in which a learned potential only chooses the next point. Each energy is then a single point with a search for lower electronic states, magnetic ones included. The values in HSE06-D3(BJ), rev-vdW-DF2, RPBE and ωB97M-V are such single points on r²SCAN+rVV10's structures, and not those methods' own minima or saddles. RPBE has no dispersion term, so can put a state that dispersion binds, as it does a large adsorbed molecule, far too high.", "search": "Paths were searched with the potential PET-MAD (PET-MAD-S 1.6, learned from r²SCAN without spin), with D3(BJ) added. From 1 choice of reacting atoms it relaxed 170 poses with the bonds half made, tried to climb from 20 of them to saddles, and drove the bonds from 16 other starts, and found 36 paths, repeats included. 4 of the lowest paths were then tried in DFT. The record gives one that runs downhill from the gas if there is one, and otherwise the lowest, preferring those without side reactions. Each saddle has a negative curvature in DFT, and was followed down on both sides. A lower path, or another reaction altogether, may exist. Any barrier between the gas and the path's start wasn't searched for in DFT. Beside those counts, a second search from 28 new starts, with another learned potential, offered DFT one further path. The path that is given came from it. The lowest product was also sought by a second search, from new starts.", "clusters": "A value “on a cluster” is the slab's in ωB97M-V, plus the named method's less ωB97M-V's on H11FOSi4, which is cut from each structure around the reacting atoms, with H on its 8 cut bonds. A gas is its own cluster. Those runs are the DFT code's, all-electron and scalar-relativistic, with the functionals in x2c-TZVPPall with added diffuse functions, and with no counterpoise correction. CCSD(T) is on restricted Hartree–Fock orbitals, with a frozen core and frozen natural orbitals, in x2c-TZVPPall, and MP2 adds the step to x2c-QZVPPall with diffuse functions, without extrapolating. Whatever the cluster leaves out, such as most of a molecule's binding by dispersion, stays the hybrid's. As a test of the cut, the change from r²SCAN+rVV10 to ωB97M-V in the barrier differs by 0.03 eV between cluster and slab, or 3% of that value.", "zero_point_terms": "They are harmonic, from the vibrations of 9 atoms at and around the reacting bonds, with all the others held.", "warnings": "The optimiser's points go through the program's interface for dynamics, which can warn of a trajectory's energy whenever the search jumps to an unrelated structure. A real change of electronic state at a given structure shows against its single point, and is then listed as a doubt."}, "known_errors": ["Where 17 saddles from the same search were set against experiments, mostly for small molecules on silicon and metals, r²SCAN+rVV10's energy from the gas was off by 0.38 eV on average (70% of their mean size), and too low in 16. Against seven measured activation energies of eliminations from silanes, halodisilanes and germanes in the gas, r²SCAN+rVV10 with zero-point terms was off by 0.18 eV on average (8%), and missed our mark on the changes between like reactions (0.28 eV off, or about 100% of their mean size). On those molecules ωB97M-V (7%) and CCSD(T) (5%) met our marks. The highest step of one atom's removal didn't predict the measured activation energies of eight whole etches of Si and SiO₂, and missed our mark. Three of those, all by halogens or their atoms, had a stage for which no path to a stable product was found, and the other five were off by 0.8 eV on average (about 80%).", "In a random 44 steps with a whole barrier, a harder search from another seed moved that by a mean 0.04 eV (3%), and lowered no highest saddle by over 0.05 eV, but in two it found only a barrier 0.3 or 0.5 eV (5 or 48%) higher. Of eight with a partial or stray path, it lowered one by 1.05 eV (75% of those barriers' mean). Of 11 with no barrier, it gave a saddle in one. ", "Energies are electronic ones, extrapolated to no smearing, with no zero-point, thermal or entropy terms and no spin–orbit coupling. They hold for this slab and coverage, and the slab's size wasn't varied for this case."], "reacting_bonds": {"mechanism_searched": "The reacting Si atom gains F, and the O atom from which it parts gains H.", "site_and_mechanism": "directly", "bonds_to_form": ["Si49–F85", "O73–H86"], "bonds_to_break": ["F85–H86", "Si49–O73"]}, "outcome": "One saddle was found on the path.", "values": [{"quantity": "barrier", "definition": "The energy of the saddle less that of the path's start.", "eV": {"r²SCAN+rVV10": 0.86, "CCSD(T) on a cluster": 1.02, "HSE06-D3(BJ)": 0.97, "rev-vdW-DF2": 0.81, "RPBE": 1.01, "ωB97M-V": 0.88}, "agreement": "The slab's 4 methods with dispersion span 0.16 eV, or 19% of r²SCAN+rVV10's value.", "zero_point_term_to_add_eV": {"r²SCAN+rVV10": -0.02}}, {"quantity": "saddle's energy from the gas", "definition": "The energy of the saddle less that of the reactants apart. It's negative where the saddle lies below the gas's level.", "eV": {"r²SCAN+rVV10": 0.13, "CCSD(T) on a cluster": 0.38, "HSE06-D3(BJ)": 0.28, "rev-vdW-DF2": 0.1, "RPBE": 0.57, "ωB97M-V": 0.22}, "agreement": "The slab's 4 methods with dispersion agree on the sign, and span 0.18 eV, or 138% of r²SCAN+rVV10's value. RPBE, without dispersion, has the same sign as r²SCAN+rVV10.", "zero_point_term_to_add_eV": {"r²SCAN+rVV10": 0.07}}, {"quantity": "reverse barrier", "definition": "The energy of the saddle less that of the path's end.", "eV": {"r²SCAN+rVV10": 0.91, "CCSD(T) on a cluster": 1.09, "HSE06-D3(BJ)": 0.94, "rev-vdW-DF2": 0.8, "RPBE": 0.98, "ωB97M-V": 0.97}, "agreement": "The slab's 4 methods with dispersion span 0.17 eV, or 19% of r²SCAN+rVV10's value.", "zero_point_term_to_add_eV": {"r²SCAN+rVV10": -0.04}}, {"quantity": "adsorption energy", "definition": "The energy of the path's start less that of the reactants apart. It's negative where the gas binds, before it reacts. Only places near the reacting sites were searched.", "eV": {"r²SCAN+rVV10": -0.73, "CCSD(T) on a cluster": -0.64, "HSE06-D3(BJ)": -0.69, "rev-vdW-DF2": -0.7, "RPBE": -0.44, "ωB97M-V": -0.66}, "agreement": "The slab's 4 methods with dispersion agree on the sign, and span 0.07 eV, or 10% of r²SCAN+rVV10's value. RPBE, without dispersion, has the same sign as r²SCAN+rVV10.", "zero_point_term_to_add_eV": {"r²SCAN+rVV10": 0.09}}, {"quantity": "reaction energy", "definition": "The energy of the products apart less that of the reactants apart. It's negative where the step releases energy. The surface after was relaxed from this path's end, and may not be in its lowest form.", "eV": {"r²SCAN+rVV10": -0.35, "CCSD(T) on a cluster": -0.31, "HSE06-D3(BJ)": -0.3, "rev-vdW-DF2": -0.33, "RPBE": -0.39, "ωB97M-V": -0.33}, "agreement": "The slab's 4 methods with dispersion agree on the sign, and span 0.05 eV, or 14% of r²SCAN+rVV10's value. RPBE, without dispersion, has the same sign as r²SCAN+rVV10.", "zero_point_term_to_add_eV": {"r²SCAN+rVV10": 0.02}}, {"quantity": "reaction energy before anything leaves", "definition": "The energy of the path's end less that of the reactants apart.", "eV": {"r²SCAN+rVV10": -0.78, "CCSD(T) on a cluster": -0.72, "HSE06-D3(BJ)": -0.67, "rev-vdW-DF2": -0.7, "RPBE": -0.41, "ωB97M-V": -0.76}, "agreement": "The slab's 4 methods with dispersion agree on the sign, and span 0.11 eV, or 14% of r²SCAN+rVV10's value. RPBE, without dispersion, has the same sign as r²SCAN+rVV10.", "zero_point_term_to_add_eV": {"r²SCAN+rVV10": 0.11}}, {"quantity": "desorption energy of what leaves", "definition": "The energy of the products apart less that of the path's end. It includes the surface's relaxation afterwards, and no barrier to it was searched for.", "eV": {"r²SCAN+rVV10": 0.43, "CCSD(T) on a cluster": 0.41, "HSE06-D3(BJ)": 0.37, "rev-vdW-DF2": 0.37, "RPBE": 0.02, "ωB97M-V": 0.43}, "agreement": "The slab's 4 methods with dispersion agree on the sign, and span 0.06 eV, or 14% of r²SCAN+rVV10's value.", "zero_point_term_to_add_eV": {"r²SCAN+rVV10": -0.09}}], "rate_constants": {"about": "log₁₀ of rates in s⁻¹ over one saddle at one site, by harmonic transition-state theory. Each takes its method's energies, and r²SCAN+rVV10's quantum vibrations of the atoms that the zero-point terms cover, with those under 50 cm⁻¹ raised to that. The spread is that of the methods with dispersion. It isn't the whole error, since tunnelling, other paths, anharmonic motion and the other atoms' entropy are left out. None is given where a barrier is too low for the theory, or from a molecule that the method binds by under 3kT. They haven't been checked against measurements, and aren't rates of growth or etching.", "tables": [{"of": "From the gas over the saddle. It's for a free site and an ideal gas at 1 Torr, and holds while adsorbed molecules mostly desorb again. None is given where they would mostly fill the site.", "rates": [{"celsius": 25, "log10_per_second": {"r²SCAN+rVV10": null, "CCSD(T) on a cluster": -4.9, "HSE06-D3(BJ)": null, "rev-vdW-DF2": null, "RPBE": -8.2, "ωB97M-V": null}}, {"celsius": 250, "log10_per_second": {"r²SCAN+rVV10": 0.4, "CCSD(T) on a cluster": -2.0, "HSE06-D3(BJ)": -1.0, "rev-vdW-DF2": 0.7, "RPBE": -3.9, "ωB97M-V": -0.4}, "spread_in_decades": 2.7}, {"celsius": 600, "log10_per_second": {"r²SCAN+rVV10": 1.0, "CCSD(T) on a cluster": -0.4, "HSE06-D3(BJ)": 0.2, "rev-vdW-DF2": 1.2, "RPBE": -1.5, "ωB97M-V": 0.5}, "spread_in_decades": 1.6}]}, {"of": "From the path's start over the saddle. The molecule can desorb instead, so this doesn't rank gases by how readily they react.", "rates": [{"celsius": 25, "log10_per_second": {"r²SCAN+rVV10": -2.2, "CCSD(T) on a cluster": -4.9, "HSE06-D3(BJ)": -4.0, "rev-vdW-DF2": -1.3, "RPBE": -4.7, "ωB97M-V": -2.5}, "spread_in_decades": 3.6}, {"celsius": 250, "log10_per_second": {"r²SCAN+rVV10": 3.9, "CCSD(T) on a cluster": 2.4, "HSE06-D3(BJ)": 2.9, "rev-vdW-DF2": 4.4, "RPBE": 2.5, "ωB97M-V": 3.7}, "spread_in_decades": 2.0}, {"celsius": 600, "log10_per_second": {"r²SCAN+rVV10": 7.1, "CCSD(T) on a cluster": 6.2, "HSE06-D3(BJ)": 6.5, "rev-vdW-DF2": 7.4, "RPBE": 6.2, "ωB97M-V": 7.0}, "spread_in_decades": 1.2}]}, {"of": "Backwards from the path's end over the saddle. The molecule can desorb instead, so this doesn't rank gases by how readily they react.", "rates": [{"celsius": 25, "log10_per_second": {"r²SCAN+rVV10": -2.8, "CCSD(T) on a cluster": -6.0, "HSE06-D3(BJ)": -3.5, "rev-vdW-DF2": -1.0, "RPBE": null, "ωB97M-V": -4.0}, "spread_in_decades": 5.0}, {"celsius": 250, "log10_per_second": {"r²SCAN+rVV10": 3.3, "CCSD(T) on a cluster": 1.5, "HSE06-D3(BJ)": 2.9, "rev-vdW-DF2": 4.3, "RPBE": null, "ωB97M-V": 2.6}, "spread_in_decades": 2.8}, {"celsius": 600, "log10_per_second": {"r²SCAN+rVV10": 6.5, "CCSD(T) on a cluster": 5.4, "HSE06-D3(BJ)": 6.3, "rev-vdW-DF2": 7.1, "RPBE": null, "ωB97M-V": 6.1}, "spread_in_decades": 1.7}]}]}, "notes": ["A separate search over sites and conformers found no product of this equation alone that lies more than 0.05 eV below this path's."], "states": {"about": "All of these are r²SCAN+rVV10's, unless a key names another method. An atom's number is its place in the cell, and a bonded neighbour is any atom within about 1.3 times the sum of the covalent radii, which at a saddle can be a mere contact. Energies count from the surface before the step, with any arriving gas far away. An imaginary wavenumber is from DFT's curvature along a direction that the optimiser's model gave, so its size is a lower limit. Stiff vibrations are the harmonic ones above 1300 cm⁻¹, of the atoms around the reacting bonds alone. Bader's charges are left out where their basins were doubtful, and on a slab with covalent bonds between like atoms, where their signs can mislead. Löwdin's are on another scale, and are too positive by the electrons that their orbitals miss, as their mean shows. A slab's gap and edges are those of the whole thin slab at its k-points, surface states and underside included, so they aren't the material's own. Those points omit Γ, so they can overstate even the slab's gap, and serve only to compare states. Where a molecule has no bound empty level, its LUMO is a state of its box. The dipole is the whole cell's, and is positive where its positive end is on top.", "in_order": [{"state": "the surface before the step", "is": "a minimum", "lengths_Å": {"Si49–O73": 1.67}, "stiff_vibrations_per_cm": [2147, 3814], "bonded_neighbours_Å": {"Si49": "O73 1.67, Si48 2.35, Si41 2.36, Si52 2.42", "O73": "H74 0.96, Si49 1.67"}, "loewdin_charges_e": {"Si49": 0.62, "O73": -0.75, "mean of all atoms": 0.04}, "gap_eV": {"r²SCAN+rVV10": 1.54, "HSE06-D3(BJ)": 1.99}, "band_edges_from_the_vacuum_eV": {"r²SCAN+rVV10": {"highest_filled": -4.92, "lowest_empty": -3.38}, "HSE06-D3(BJ)": {"highest_filled": -5.22, "lowest_empty": -3.23}}, "dipole_e_Å": 0.22}, {"state": "the arriving gas", "is": "a molecule of HF", "lengths_Å": {"F85–H86": 0.92}, "stiff_vibrations_per_cm": [4095], "bonded_neighbours_Å": {"F85": "H86 0.92", "H86": "F85 0.92"}, "loewdin_charges_e": {"F85": -0.46, "H86": 0.53, "mean of all atoms": 0.04}, "homo_lumo_gap_eV": {"r²SCAN+rVV10": 9.73, "HSE06-D3(BJ)": 10.74}}, {"state": "the path's start", "is": "a minimum", "energy_eV": -0.73, "lengths_Å": {"Si49–F85": 3.59, "O73–H86": 1.53, "F85–H86": 0.97, "Si49–O73": 1.7}, "stiff_vibrations_per_cm": [2156, 3085, 3745], "bonded_neighbours_Å": {"Si49": "O73 1.70, Si41 2.35, Si48 2.36, Si52 2.42", "O73": "H74 0.97, Si49 1.70", "F85": "H86 0.97", "H86": "F85 0.97"}, "loewdin_charges_e": {"Si49": 0.58, "O73": -0.71, "F85": -0.48, "H86": 0.46, "mean of all atoms": 0.04}, "gap_eV": {"r²SCAN+rVV10": 1.55, "HSE06-D3(BJ)": 1.99}, "dipole_e_Å": -0.02}, {"state": "the saddle", "is": "a saddle", "energy_eV": 0.13, "lengths_Å": {"Si49–F85": 2.2, "O73–H86": 1.03, "F85–H86": 1.44, "Si49–O73": 1.82}, "angles_deg": {"H86–F85–Si49": 68, "O73–Si49–F85": 67, "F85–H86–O73": 130, "Si49–O73–H86": 93}, "imaginary_wavenumber_per_cm": 339, "stiff_vibrations_per_cm": [1360, 2163, 2704, 3259], "bonded_neighbours_Å": {"Si49": "O73 1.82, F85 2.20, Si48 2.36, Si41 2.39, Si52 2.40", "O73": "H74 0.99, H86 1.03, Si49 1.82", "F85": "Si49 2.20", "H86": "O73 1.03"}, "loewdin_charges_e": {"Si49": 0.62, "O73": -0.61, "F85": -0.59, "H86": 0.44, "mean of all atoms": 0.04}, "gap_eV": {"r²SCAN+rVV10": 1.57, "HSE06-D3(BJ)": 2.01}, "dipole_e_Å": 0.25}, {"state": "the path's end", "is": "a minimum", "energy_eV": -0.78, "lengths_Å": {"Si49–F85": 1.63, "O73–H86": 0.96, "F85–H86": 2.09, "Si49–O73": 3.31}, "stiff_vibrations_per_cm": [1659, 2175, 3673, 3832], "bonded_neighbours_Å": {"Si49": "F85 1.63, Si48 2.35, Si41 2.36, Si52 2.41", "O73": "H86 0.96, H74 0.97", "F85": "Si49 1.63", "H86": "O73 0.96"}, "loewdin_charges_e": {"Si49": 0.67, "O73": -0.73, "F85": -0.49, "H86": 0.41, "mean of all atoms": 0.04}, "gap_eV": {"r²SCAN+rVV10": 1.56, "HSE06-D3(BJ)": 2.0}, "dipole_e_Å": 0.09}, {"state": "the surface after the step", "is": "a minimum", "lengths_Å": {"Si49–F85": 1.62}, "stiff_vibrations_per_cm": [2156], "bonded_neighbours_Å": {"Si49": "F85 1.62, Si48 2.36, Si41 2.36, Si52 2.41", "F85": "Si49 1.62"}, "loewdin_charges_e": {"Si49": 0.69, "F85": -0.48, "mean of all atoms": 0.04}, "gap_eV": {"r²SCAN+rVV10": 1.54, "HSE06-D3(BJ)": 1.99}, "band_edges_from_the_vacuum_eV": {"r²SCAN+rVV10": {"highest_filled": -5.17, "lowest_empty": -3.63}, "HSE06-D3(BJ)": {"highest_filled": -5.47, "lowest_empty": -3.48}}, "dipole_e_Å": 0.06}, {"state": "the leaving gas", "is": "a molecule of H₂O", "lengths_Å": {"O73–H86": 0.96}, "stiff_vibrations_per_cm": [1643, 3811, 3914], "bonded_neighbours_Å": {"O73": "H86 0.96, H74 0.96", "H86": "O73 0.96"}, "loewdin_charges_e": {"O73": -0.73, "H86": 0.43, "mean of all atoms": 0.04}, "homo_lumo_gap_eV": {"r²SCAN+rVV10": 7.22, "HSE06-D3(BJ)": 7.97}}]}, "structures": {"about": "Positions in Å of the reacting groups and the atoms that hold them, with the vacuum along +z. The minima and saddles are r²SCAN+rVV10's. The slab is periodic in its plane, so two bonded atoms may be printed a cell apart.", "the path's start": "Si41 4.17 6.72 13.65; Si48 1.41 4.00 13.78; Si49 3.26 4.95 14.90; Si52 4.94 3.22 14.94; O73 2.86 5.48 16.46; H74 3.43 6.18 16.81; F85 1.68 3.85 17.92; H86 2.15 4.53 17.41", "the saddle": "Si41 4.13 6.65 13.63; Si48 1.41 4.01 13.76; Si49 3.23 4.89 14.97; Si52 4.96 3.23 14.96; O73 3.09 5.94 16.45; H74 3.84 6.55 16.66; F85 2.46 3.80 16.73; H86 2.85 5.15 17.07", "the path's end": "Si41 4.15 6.74 13.79; Si48 1.42 3.99 13.70; Si49 3.22 4.89 14.92; Si52 4.95 3.20 14.96; O73 5.36 5.56 17.35; H74 5.46 6.53 17.40; F85 2.69 5.19 16.43; H86 4.43 5.41 17.57"}, "run_times": ["search for the step's paths with the learned potential PET-MAD and D3(BJ) (86 atoms): 1,289 s on 16 vCPUs (Intel Xeon).", "starts for a second search with the learned potential PET-MAD and D3(BJ) (86 atoms): 288 s on 8 vCPUs (AMD EPYC).", "searches for saddles and their ends with a learned potential, and not DFT (86 atoms): 21 s on one shared H100.", "single points on a second search's paths with the learned potential PET-MAD and D3(BJ) (86 atoms): 60 s on 4 vCPUs (AMD EPYC).", "r²SCAN+rVV10 relaxation, with the learned potential PET-MAD choosing the steps, 8 runs (83 to 86 atoms): 50 to 98 s each on 16 vCPUs (AMD EPYC, Intel Xeon).", "r²SCAN+rVV10 single point, with a search for lower electronic states, 11 runs (83 to 86 atoms): 51 to 281 s each on 16 vCPUs (AMD EPYC, Intel Xeon).", "r²SCAN+rVV10 relaxation of a molecule in the DFT code, with the learned potential PET-MAD choosing the steps, 2 runs (2 to 3 atoms): 11 to 24 s each on 8 vCPUs (AMD EPYC).", "r²SCAN+rVV10 single point of a molecule in the DFT code, with a search for lower electronic states, 2 runs (2 to 3 atoms): 17 s each on 8 vCPUs (AMD EPYC).", "r²SCAN+rVV10 search for saddles and their ends in the DFT code, with the learned potential PET-MAD choosing the steps (86 atoms): 698 s on 16 vCPUs (AMD EPYC).", "search for the lowest product with the learned potential PET-MAD and D3(BJ) (86 atoms): 168 s on 16 vCPUs (AMD EPYC).", "first guesses at the step's saddles with the learned potential PET-MAD and D3(BJ) (86 atoms): 156 s on 16 vCPUs (Intel Xeon).", "relaxations with a learned potential, and not DFT (83 atoms): 12 s on one shared H100.", "checks of the proposed structures with the learned potential PET-MAD and D3(BJ) (86 atoms): 21 s on 8 vCPUs (AMD EPYC).", "rev-vdW-DF2 single point of a molecule in the DFT code, with a search for lower electronic states, 2 runs (2 to 3 atoms): 9 to 19 s each on 8 vCPUs (AMD EPYC).", "RPBE single point of a molecule in the DFT code, with a search for lower electronic states, 2 runs (2 to 3 atoms): 6 to 12 s each on 8 vCPUs (AMD EPYC).", "HSE06-D3(BJ) single point of a molecule in the DFT code, with a search for lower electronic states, 2 runs (2 to 3 atoms): 12 to 22 s each on 8 vCPUs (AMD EPYC).", "ωB97M-V single point of a molecule in the DFT code, with a search for lower electronic states, 2 runs (2 to 3 atoms): 30 to 50 s each on 8 vCPUs (AMD EPYC).", "rev-vdW-DF2 single point, with a search for lower electronic states (84 atoms): 49 s on 16 vCPUs (AMD EPYC).", "RPBE single point, with a search for lower electronic states (84 atoms): 50 s on 16 vCPUs (AMD EPYC).", "HSE06-D3(BJ) single point, with a search for lower electronic states (84 atoms): 21 s on one H200.", "ωB97M-V single point, with a search for lower electronic states (84 atoms): 43 s on one H200.", "rev-vdW-DF2 single points on 4 structures in the DFT code, with a search for lower electronic states (86 atoms): 260 s on 16 vCPUs (Intel Xeon).", "RPBE single points on 4 structures in the DFT code, with a search for lower electronic states (86 atoms): 143 s on 16 vCPUs (AMD EPYC).", "HSE06-D3(BJ) single points on 4 structures in the DFT code, with a search for lower electronic states (86 atoms): 61 s on one H200.", "ωB97M-V single points on 4 structures in the DFT code, with a search for lower electronic states (86 atoms): 158 s on one H200.", "r²SCAN+rVV10 force constants by finite differences in the DFT code, 5 runs (83 to 86 atoms): 324 to 1,363 s each on 16 vCPUs (AMD EPYC, Intel Xeon).", "r²SCAN+rVV10 force constants by finite differences in the DFT code, 2 runs (2 to 3 atoms): 25 to 60 s each on 8 vCPUs (AMD EPYC).", "single points of a molecule or a capped cluster in HSE06-D3(BJ), ωB97M-V, r²SCAN+rVV10, in a triple-zeta basis, in the DFT code, 7 runs (2 to 17 atoms): 3 to 16 s each on 8 vCPUs (AMD EPYC, Intel Xeon).", "CCSD(T) of a molecule or a capped cluster in a triple-zeta basis, with MP2 in a quadruple-zeta one, in the DFT code, 4 runs (2 to 15 atoms): 4 to 56 s each on 8 vCPUs (AMD EPYC, Intel Xeon).", "CCSD(T) of a molecule or a capped cluster in a triple-zeta basis, with MP2 in a quadruple-zeta one, in the DFT code, 3 runs (17 atoms): 70 to 137 s each on 16 vCPUs (AMD EPYC, Intel Xeon)."]}